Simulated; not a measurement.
{"formula": "Ti5Zn4Ga", "space_group": "P4/mmm", "property": "relaxed structure and formation energy", "method": {"name": "r²SCAN", "program": "dft", "known_error": "On alloys and other crystals with few anions or none in our tests, it missed measured formation enthalpies by 0.05 eV per atom and volumes by 1.5% on average. Its competing phases and elements may have used any of our builds. Put on one zero, their energies agreed within 0.13 meV per atom in nine of ten, but about one magnetic run in fifty ended in another state."}, "notes": ["A learned potential took the relaxation's first steps, and DFT finished it. No distortion of lower symmetry was looked for, except any that an order of spins or orbitals brings, so the crystal may be unstable against one.", "The hull is built from a list of measured and predicted phases of these elements, in the same method. Most of those were relaxed by a learned potential and then loosely by DFT, which in a few left the potential's cell as it was.", "In our tests the cohesive energies of 22 transition metals missed by 0.4 eV per atom on average, and a compound carries its elements' errors in proportion.", "The states at the Fermi level are averaged over about 0.1 eV.", "A label such as Ti1 counts that element's sites, in the structure's order.", "The formation energy is relative to ω-Ti (lower in r²SCAN than its usual form), hcp Zn and α-Ga.", "Our list of phases has no other structure of this formula, so none was compared.", "r²SCAN can give a metal moments that are too large, or that the real one lacks, and can choose the wrong order."], "caution": "Some of these results are doubtful; see the notes after them.", "values": {"formation_energy_eV_per_atom": -0.314, "energy_above_hull_meV_per_atom": 20, "cohesive_energy_eV_per_atom": 3.53, "band_gap_eV": 0.0, "states_at_fermi_level_per_eV_per_atom": 0.46, "unenhanced_sommerfeld_coefficient_mJ_per_K2_per_mol_of_atoms": 1.08, "density_g_per_cm3": 6.15, "volume_Å3_per_atom": 15.4, "magnetic_order": "ferrimagnetic", "kind_of_order_is_decided_in_this_method": false, "net_moment_μB_per_formula_unit": 2.73, "dimensions_of_bonding": 3, "is_polar": false, "nearest_neighbours_Å": {"Ti–Zn": 2.78, "Ga–Ga": 2.81}, "neighbours": {"Ti1": "8 Zn at 2.78 Å and 4 Ti at 2.81 Å [cuboctahedron]", "Ti2": "8 Zn at 2.78 Å and 4 Ti at 2.81 Å [cuboctahedron]", "Ti3": "4 Zn at 2.78 Å, 4 Ti at 2.81 Å and 4 Ga at 2.81 Å [cuboctahedron]", "Zn1": "8 Ti at 2.78 Å and 4 Zn at 2.81 Å [cuboctahedron]", "Zn2": "8 Ti at 2.78 Å and 4 Zn at 2.81 Å [cuboctahedron]", "Ga": "4 Ga at 2.81 Å and 8 Ti at 2.81 Å [cuboctahedron]"}, "shortest_distances_of_other_pairs_Å": {"Zn–Ga": 3.93}, "lowest_mixture_of_other_formulas": [{"formula": "TiZn", "space_group": "P4/mmm", "share_of_atoms": 0.533, "formation_energy_eV_per_atom": -0.263, "structure_is_by_analogy": true}, {"formula": "Ti5Ga3", "space_group": "I4/mcm", "share_of_atoms": 0.267, "formation_energy_eV_per_atom": -0.507, "structure_is_from": "the Materials Project"}, {"formula": "TiZn2", "space_group": "P6_3/mmc", "share_of_atoms": 0.2, "formation_energy_eV_per_atom": -0.29, "structure_is_from": "the Materials Project"}], "energy_above_that_mixture_meV_per_atom": 20}, "structure": {"cell": {"a": 2.807, "c": 19.54}, "sites": [["Ti", "1a", 0, 0, 0], ["Ti", "2g", 0, 0, 0.1992], ["Ti", "2g", 0, 0, 0.398], ["Zn", "2h", 0.5, 0.5, 0.0995], ["Zn", "2h", 0.5, 0.5, 0.2986], ["Ga", "1d", 0.5, 0.5, 0.5]], "relaxed_in": "r²SCAN", "before_relaxation": {"source": "a calculated one from the Alexandria database", "space_group": "P4/mmm", "cell": {"a": 2.84, "c": 19.311}, "sites": [["Ti", "1a", 0, 0, 0], ["Ti", "2g", 0, 0, 0.1999], ["Ti", "2g", 0, 0, 0.4003], ["Zn", "2h", 0.5, 0.5, 0.1], ["Zn", "2h", 0.5, 0.5, 0.2997], ["Ga", "1d", 0.5, 0.5, 0.5]]}}, "notes_on_the_results": {"notes": ["The relaxed crystal is itself among the listed phases, one from Alexandria.", "The magnetic order is undecided, since the lowest states are too close to rank with confidence."]}, "run_times": {"relaxation_and_ground_state": ["The learned potential PET-MAD, first guess at the structure, which DFT may not use (10 atoms): 13 s on 4 vCPUs (Intel Xeon).", "r²SCAN single point, 14 runs (10 atoms): from 10 s (64 k-points, spin-polarised) to 36 s (288 k-points, spin-polarised, light settings) on 4 vCPUs (AMD EPYC), summing to 6.2 min.", "r²SCAN single point, 25 runs (spin-polarised): from 10 s (20 atoms, 162 k-points, light settings) to 1.8 min (40 atoms, 256 k-points) on 16 vCPUs (AMD EPYC), summing to 8.2 min.", "r²SCAN relaxation, 2 runs (spin-polarised, 5 steps): 15 s (10 atoms, 242 k-points) and 1.7 min (40 atoms, 66 k-points) on 16 vCPUs (AMD EPYC).", "r²SCAN single point with band energies (10 atoms, 1,024 k-points, bands at 167 k-points, spin-polarised): 25 s on 16 vCPUs (AMD EPYC).", "Together these used 3.3 vCPU-hours."]}}